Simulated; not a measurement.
{"formula": "LaBeThN3", "space_group": "P2_1/m", "property": "effective masses", "method": {"name": "r²SCAN without spin–orbit coupling or phonons, as the bare bands' conductivity masses, averaged over each edge's carriers at 300 K", "program": "The DFT code and BoltzTraP2 26.3.1", "known_error": "We have no test on the bands of thorium, whose masses depend strongly on the functional."}, "notes": ["A carrier's mass is the harmonic mean over directions.", "The distance to the next band is the least at one k-point, among the states within 0.1 eV of the edge.", "In reality an actinide's 5f bands are much changed by spin–orbit coupling and by correlation, which are left out, so the figures for any edge that is made of them are only a rough guide.", "Coordinates of k are in the reciprocal axes of the conventional cell."], "values": {"electron_mass_mₑ": 0.61, "electron_masses_by_direction_mₑ": {"along b": 0.44, "at 9° from c": 0.55, "at 9° from the normal to the bc plane": 1.3}, "electron_density_of_states_mass_mₑ": 0.66, "effective_density_of_conduction_states_at_300_K_per_cm3": 1.3e+19, "conduction_bottom_at": "Γ", "distance_to_the_next_conduction_band_eV": 1.01, "hole_mass_mₑ": 0.94, "hole_masses_by_direction_mₑ": {"at 6° from the normal to the ab plane": 0.7, "along b": 0.88, "at 6° from a": 1.6}, "hole_density_of_states_mass_mₑ": 2.2, "effective_density_of_valence_states_at_300_K_per_cm3": 8.2e+19, "valence_top_at": "zone-boundary point k = (0.5, 0.5, 0)", "distance_to_the_next_valence_band_eV": 0.0}, "structure": {"cell": {"a": 6.991, "b": 3.498, "c": 7.54, "beta": 98.84}, "sites": [["La", "2e", 0.2106, 0.25, 0.1655], ["Be", "2e", 0.6009, 0.25, 0.0679], ["Th", "2e", 0.1969, 0.25, 0.6501], ["N", "2e", 0.4972, 0.25, 0.8544], ["N", "2e", 0.8448, 0.25, 0.127], ["N", "2e", 0.8492, 0.25, 0.586]], "relaxed_in": "r²SCAN", "starting_structure": "a calculated one from the Alexandria database"}, "ground_state": {"method": "r²SCAN", "program": "dft", "energy_above_hull_meV_per_atom": 47, "magnetic_order": "none"}, "notes_on_the_results": {"notes": ["Two bands meet at the valence top, to within 5 meV.", "The remaining notes are on the crystal's structure and ground state.", "At its size, the gap in r²SCAN is typically 20 to 40% too narrow, by our tests, and can be under half the real one."]}, "run_times": {"this_property": ["r²SCAN single point with band energies, 5 runs (12 atoms, 140 k-points): from 10 s (bands at 88 k-points) to 23 s (bands at 292 k-points) on 16 vCPUs, summing to 84 s.", "r²SCAN single point with band energies (12 atoms, 140 k-points, bands at 1 k-point): 13 s on 4 vCPUs (Intel Xeon).", "BoltzTraP2, band interpolation and Boltzmann transport (12 atoms, 4 bands, 601 irreducible k-points): 6 s on 4 vCPUs (Intel Xeon).", "Together these used 24 vCPU-minutes."]}}